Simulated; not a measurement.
{"subject": "Diffusion of one Ta adatom at an A step (with a square microfacet) of Al(111)", "series": ["Adatoms at an A step (with a square microfacet) of Al(111), in which the adatom changes", "Ta adatoms at an A step (with a square microfacet) of metals' close-packed faces, in which the substrate's metal changes"], "substrate": "The cell has Al₈₀ and one adatom, in 11.28 × 11.63 Å at 90°, and is 24.7 Å high. It was cut from the fcc crystal (a = 3.990 Å in r²SCAN+rVV10), with close-packed rows along x, and its lowest 40 atoms are held. The slab is the vicinal (3 2 2) face, whose straight steps have no kinks and lie only four or five rows apart. The clean slab was relaxed in each semilocal method, also from one random shake, which found nothing lower by over 0.02 eV. No other reconstruction was tried, whatever the real face does.", "method": {"r²SCAN+rVV10": "Plane-wave PAW in the DFT code, with a cutoff of 450 eV (the middle of a smooth one), 3 × 3 k-points centred on Γ, Gaussian smearing of 0.15 eV extrapolated to zero, and a dipole correction. Spin is collinear, with a free moment. Each site and saddle is converged to 0.03 eV/Å on DFT's own forces, and each saddle's DFT curvature along its path is negative or nearly zero, unless a doubt says otherwise. Forces had an SCF tolerance of 1e-6 eV an atom, which is looser than the default. Each energy had the default, and the program's search for lower electronic states.", "PBEsol": "Converged in the same way at its own lattice constant (+0.6%), with a cutoff of 420 eV. r²SCAN+rVV10's points didn't give its barriers, so it had a search of its own, from those paths.", "RPBE": "Converged in the same way at its own lattice constant (+1.9%), with a cutoff of 420 eV. r²SCAN+rVV10's points didn't give its barriers, so it had a search of its own, from those paths.", "search": "The learned potential PET-MAD-S v1.6.0, corrected to this case's 67 r²SCAN+rVV10 points, proposed the structures. From 20 unlike places it found 11 sites and traced 5 paths between sites, and 2 exchanges with one surface atom, of which DFT followed the lowest if it came within about 0.6 eV of the hops. Every energy here is DFT's, but which sites a saddle joins, and the stability of each point in other directions, rest on that corrected potential.", "left_out": "The energies have no zero-point or thermal part, and no spin–orbit coupling. The cell is neutral, and the surface has no defects but those named."}, "known_errors": ["Against 5 measured barriers along steps, r²SCAN+rVV10's median error is 35% (0.27 eV), and against 10 measured Ehrlich–Schwoebel barriers it is 0.15 eV (120% of their mean size), with 0.68 eV the worst. PBEsol's are 39% and 136%, and RPBE's 30% and 98%. Always guessing the median measured value would err by 18% and 0.05 eV (44%), so both miss our marks. It was noticed afterwards that one measured descent probably counts from a trap at the step's brink. Counted so, r²SCAN+rVV10's median error falls to 0.10 eV (85%), which still misses. Real steps have kinks, at which descent can be easier. On flat faces, mostly of metals, r²SCAN+rVV10's barriers have a median error of 26% against 87 measurements, which misses our mark of 20%.", "Against 26 measured adsorption energies of metal atoms, nearly all on metals, r²SCAN+rVV10's median error is 26% (0.53 eV; always guessing the measured median gives 15%), and it binds too strongly in 21. That misses our mark of 10%.", "A harder search from other starts, begun on another potential, was made for 7 random cases of this sort (1 slower one had not ended, and may do worse). It changed none of 27 barriers by over 0.03 eV, and 1 more had a value in only one of the searches. Rearranged structures are only met by chance, and it met one over 0.1 eV below the usual search's lowest in none of those cases.", "In 4 random cases at steps, one more layer with a finer k-mesh and more vacuum changed barriers by a mean of 0.02 eV (4% of their mean size) and at most 0.05 eV, and adsorption energies by a mean of 0.01 eV (1% or less of their mean size) and at most 0.01 eV. It changed one case's Ehrlich–Schwoebel barriers by more, from +0.09 to -0.06 eV by a hop, and from -0.07 to -0.16 by exchange. Wider terraces weren't tried. "], "meanings": "An adsorption energy is from the clean slab and the free atom, and is negative where the atom binds. The terrace's hop runs along the step, between the first and second rows behind the edge's own. A barrier for descending counts from the lowest site at the brink, or from the terrace's if the brink has none. An Ehrlich–Schwoebel barrier is the descent's saddle less that of the terrace's hop. In an exchange the adatom takes the place of an atom of the edge, and pushes it out to the step's foot. Exchange on the terrace and along the foot isn't covered, though on some (100) faces it is the terrace's easier move.", "doubts": ["Some of these results are doubtful; see the notes after them."], "energies_eV": {"barrier for hopping on the terrace": {"r²SCAN+rVV10": 0.11, "PBEsol": 0.154, "RPBE": 0.135}, "barrier for hopping along the step's foot": {"r²SCAN+rVV10": 0.522, "PBEsol": 0.44, "RPBE": 0.439}, "barrier for descending by a hop": {"r²SCAN+rVV10": 1.453}, "Ehrlich–Schwoebel barrier, by a hop": {"r²SCAN+rVV10": 1.186}, "barrier for descending by exchange": {"r²SCAN+rVV10": 0.022, "RPBE": 0.046}, "Ehrlich–Schwoebel barrier, by exchange": {"r²SCAN+rVV10": -0.246, "RPBE": -0.374}, "energy at the step's foot, from the terrace": {"r²SCAN+rVV10": -1.663, "PBEsol": -1.567, "RPBE": -1.465}, "adsorption energy at the step's foot": {"r²SCAN+rVV10": -6.014, "PBEsol": -6.702, "RPBE": -5.481}, "adsorption energy in the rearranged structure": {"r²SCAN+rVV10": -8.7}}, "not_found": ["PBEsol has no barrier for descending by a hop, as the paths that were tried lead down into a rearranged structure.", "RPBE has no barrier for descending by a hop, as it didn't converge on a saddle at the top of the path."], "agreement_between_methods": ["The barrier for hopping along the step's foot spans 0.083 eV among these 3 methods, or 18% of their mean size.", "The adsorption energy at the step's foot spans 1.221 eV among these 3 methods, or 20% of their mean size.", "They agree on the sign of each energy that more than one of them gives."], "sites_and_saddles_in_r²SCAN+rVV10": {"terrace site": {"nearest_neighbours_A": "1 Al at 2.39", "distance_beyond_the_edge's_row_A": -2.44, "height_over_the_edge's_row_A": 1.45, "most_displaced_atom_of_the_slab": "Al, by 0.91 Å, with its neighbours 1 Ta at 2.39 Å", "adatom's_Hirshfeld_moment_muB": 0.13, "cell's_moment_muB": 0.15, "change_in_the_work_function_eV": -0.18, "atoms_around_the_adatom_A": "Ta 0.00 0.00 0.00; Al 0.00 -0.67 -2.29; Al -1.34 1.98 -1.59; Al 1.34 1.98 -1.59; Al -1.35 -2.52 -0.73; Al 1.35 -2.52 -0.73; Al -2.69 -0.27 -1.19; Al 2.69 -0.27 -1.19"}, "saddle on the terrace": {"energy_over_the_terrace_site_eV": 0.11, "nearest_neighbours_A": "1 Al at 2.50, 1 Al at 2.57, 1 Al at 2.64, 1 Al at 2.87", "distance_beyond_the_edge's_row_A": -2.75, "height_over_the_edge's_row_A": 1.71, "most_displaced_atom_of_the_slab": "Al, by 0.38 Å", "adatom's_Hirshfeld_moment_muB": 1.23, "cell's_moment_muB": 1.35, "change_in_the_work_function_eV": -0.32, "adatom's_rough_share_of_the_motion_along_the_path": 0.39, "atoms_around_the_adatom_A": "Ta 0.00 0.00 0.00; Al -1.45 -0.81 -1.87; Al 1.84 -0.67 -1.66; Al 0.28 1.71 -1.99; Al 0.21 -2.70 -0.96; Al -2.55 1.69 -1.93; Al 0.23 -0.39 -4.06; Al 3.13 1.73 -2.09"}, "site at the brink": {"energy_over_the_terrace_site_eV": -0.158, "nearest_neighbours_A": "1 Al at 2.51, 2 Al at 2.60, 1 Al at 2.76, 2 Al at 2.98", "distance_beyond_the_edge's_row_A": -0.79, "height_over_the_edge's_row_A": 1.21, "most_displaced_atom_of_the_slab": "Al, by 0.77 Å", "adatom's_Hirshfeld_moment_muB": 0.0, "change_in_the_work_function_eV": -0.37, "atoms_around_the_adatom_A": "Ta 0.00 0.00 0.00; Al 0.00 1.94 -1.59; Al -1.79 -1.67 -0.87; Al 1.79 -1.67 -0.87; Al 0.00 -0.60 -2.70; Al -2.48 1.02 -1.29; Al 2.48 1.02 -1.29"}, "saddle of the descent by a hop": {"energy_over_the_terrace_site_eV": 1.296, "nearest_neighbours_A": "2 Al at 2.50", "distance_beyond_the_edge's_row_A": 0.83, "height_over_the_edge's_row_A": 1.27, "most_displaced_atom_of_the_slab": "Al, by 0.51 Å", "adatom's_Hirshfeld_moment_muB": 2.42, "cell's_moment_muB": 2.45, "change_in_the_work_function_eV": -0.33, "adatom's_rough_share_of_the_motion_along_the_path": 0.78, "atoms_around_the_adatom_A": "Ta 0.00 0.00 0.00; Al 1.89 0.53 -1.54; Al -1.90 0.52 -1.54; Al 0.00 2.58 -1.59; Al -1.38 -1.62 -3.12; Al 1.38 -1.62 -3.12; Al 0.00 0.79 -3.72"}, "saddle of the descent by exchange": {"energy_over_the_terrace_site_eV": -0.136, "nearest_neighbours_A": "1 Al at 2.52, 1 Al at 2.58, 1 Al at 2.61, 1 Al at 2.77, 1 Al at 2.84", "distance_beyond_the_edge's_row_A": -0.7, "height_over_the_edge's_row_A": 1.23, "most_displaced_atom_of_the_slab": "Al, by 0.94 Å, with its neighbours 1 Ta at 2.58 Å", "adatom's_Hirshfeld_moment_muB": 0.0, "change_in_the_work_function_eV": -0.4, "adatom's_rough_share_of_the_motion_along_the_path": 0.25, "atoms_around_the_adatom_A": "Ta 0.00 0.00 0.00; Al 0.34 1.95 -1.56; Al -1.67 -1.71 -0.97; Al 2.01 -1.39 -0.90; Al 0.17 -0.54 -2.72; Al -2.23 1.10 -1.36; Al 2.97 1.30 -1.46"}, "site at the step's foot": {"energy_over_the_terrace_site_eV": -1.663, "nearest_neighbours_A": "2 Al at 2.57, 2 Al at 2.62, 1 Al at 2.75", "distance_beyond_the_edge's_row_A": 2.04, "height_over_the_edge's_row_A": -0.35, "most_displaced_atom_of_the_slab": "Al, by 0.25 Å", "adatom's_Hirshfeld_moment_muB": 0.0, "change_in_the_work_function_eV": -0.15, "atoms_around_the_adatom_A": "Ta 0.00 0.00 0.00; Al 1.59 -0.09 -2.02; Al -1.59 -0.09 -2.02; Al 1.56 2.11 0.05; Al -1.56 2.11 0.05; Al 0.00 -2.40 -1.36; Al 0.00 2.19 -2.30; Al 2.84 -2.46 -1.44; Al -2.84 -2.46 -1.44"}, "saddle along the step's foot": {"energy_over_the_terrace_site_eV": -1.141, "nearest_neighbours_A": "1 Al at 2.48, 2 Al at 2.67, 1 Al at 2.69", "distance_beyond_the_edge's_row_A": 2.74, "height_over_the_edge's_row_A": -0.52, "most_displaced_atom_of_the_slab": "Al, by 0.55 Å", "adatom's_Hirshfeld_moment_muB": 0.17, "cell's_moment_muB": 0.2, "change_in_the_work_function_eV": -0.17, "adatom's_rough_share_of_the_motion_along_the_path": 0.36, "atoms_around_the_adatom_A": "Ta 0.00 0.00 0.00; Al 0.00 0.80 -2.34; Al -1.41 -1.88 -1.27; Al 1.41 -1.88 -1.27; Al 0.00 2.69 -0.13; Al -2.60 0.53 -1.47; Al 2.60 0.53 -1.47; Al -2.83 2.74 0.04; Al 2.83 2.74 0.04; Al 0.00 -1.44 -3.92"}, "rearranged structure": {"energy_over_the_terrace_site_eV": -4.35, "nearest_neighbours_A": "1 Al at 2.77, 2 Al at 2.78, 1 Al at 2.79, 2 Al at 2.80, 4 Al at 2.81", "distance_beyond_the_edge's_row_A": 4.14, "height_over_the_edge's_row_A": -2.33, "most_displaced_atom_of_the_slab": "Al, by 2.84 Å, with its neighbours 1 Al at 2.72, 2 Al at 2.80, 1 Ta at 2.81 Å", "adatom's_Hirshfeld_moment_muB": 0.0, "change_in_the_work_function_eV": 0.01, "atoms_around_the_adatom_A": "Ta 0.00 0.00 0.00; Al 0.00 2.08 1.83; Al -1.40 0.32 -2.39; Al 1.40 0.32 -2.39; Al 0.00 -2.06 -1.89; Al -2.80 -0.05 0.08; Al 2.80 -0.05 0.08; Al 1.45 2.36 -0.45; Al -1.46 2.36 -0.45; Al 1.39 -2.38 0.55; Al -1.39 -2.38 0.55; Al 0.00 2.75 -2.89; Al -2.84 -2.08 -1.94; Al 2.84 -2.08 -1.94"}}, "clean_surface": {"work_function_eV": {"r²SCAN+rVV10": 4.23, "PBEsol": 4.17, "RPBE": 4.04}}, "free_atom": {"moment_muB": {"r²SCAN+rVV10": 3.0, "PBEsol": 3.0, "RPBE": 3.0}}, "notes_on_the_results": {"doubts": ["PBEsol converged on a lower minimum than the one given, which the search's last paths don't include, so it may have missed a lower site.", "The search met a structure in which the atom has gone beneath the surface, or displaced or reacted with its atoms, and which is 2.69 eV lower in r²SCAN+rVV10, 2.48 eV lower in PBEsol and 2.29 eV lower in RPBE. So any barriers are those of a metastable adatom, and the barrier to that structure, which wasn't calculated, may be lower.", "In r²SCAN+rVV10 and PBEsol a path between sites leads down into a rearranged structure, on the corrected potential. It wasn't counted as a hop, so the atom may well sink or react before it hops, and no rates are given."]}, "run_times": ["r²SCAN+rVV10 relaxation of a bulk metal in the DFT code (1 atoms): 7 s on 8 vCPUs (AMD EPYC).", "r²SCAN+rVV10 relaxation of a clean slab (80 atoms): 116 s on 16 vCPUs (AMD EPYC).", "search for sites and paths on the learned potential PET-MAD-S v1.6.0 (81 atoms): 983 s on 8 vCPUs (AMD EPYC).", "r²SCAN+rVV10 single points that steer the search in the DFT code, 13 runs (81 atoms): 68 to 479 s each on 16 vCPUs (AMD EPYC, Intel Xeon).", "search for sites and paths on the learned potential PET-MAD-S v1.6.0, corrected to the DFT points so far, 16 runs (81 atoms): 294 to 4,218 s each on 8 vCPUs (AMD EPYC, Intel Xeon).", "r²SCAN+rVV10 points that settle a minimum, and its search for lower states, in the DFT code, 8 runs (81 atoms): 208 to 913 s each on 16 vCPUs (AMD EPYC, Intel Xeon).", "r²SCAN+rVV10 points that settle a saddle, and its search for lower states, in the DFT code, 7 runs (81 atoms): 338 to 744 s each on 16 vCPUs (AMD EPYC, Intel Xeon).", "r²SCAN+rVV10 single point of a clean slab, with the search for lower states, in the DFT code (80 atoms): 119 s on 16 vCPUs (AMD EPYC).", "r²SCAN+rVV10 states of a free atom in the DFT code (1 atoms): 49 s on 8 vCPUs (AMD EPYC).", "r²SCAN+rVV10 single points for the adatom's vibrations in the DFT code, 2 runs (81 atoms): 171 to 391 s each on 16 vCPUs (Intel Xeon).", "PBEsol relaxation of a bulk metal in the DFT code (1 atoms): 5 s on 8 vCPUs (AMD EPYC).", "PBEsol relaxation of a clean slab, 2 runs (80 atoms): 12 to 68 s each on 16 vCPUs (AMD EPYC).", "PBEsol single point of a clean slab, with the search for lower states, in the DFT code (80 atoms): 74 s on 16 vCPUs (AMD EPYC).", "PBEsol states of a free atom in the DFT code (1 atoms): 16 s on 8 vCPUs (AMD EPYC).", "PBEsol points that settle a minimum, and its search for lower states, in the DFT code, 6 runs (81 atoms): 131 to 486 s each on 16 vCPUs (AMD EPYC, Intel Xeon).", "PBEsol points that settle a saddle, and its search for lower states, in the DFT code, 12 runs (81 atoms): 170 to 2,588 s each on 16 vCPUs (AMD EPYC, Intel Xeon).", "PBEsol single points that steer the search in the DFT code, 8 runs (81 atoms): 46 to 135 s each on 16 vCPUs (AMD EPYC, AMD EPYC 9755, Intel Xeon).", "RPBE relaxation of a bulk metal in the DFT code (1 atoms): 6 s on 8 vCPUs (AMD EPYC).", "RPBE relaxation of a clean slab, 2 runs (80 atoms): 13 to 66 s each on 16 vCPUs (AMD EPYC).", "RPBE single point of a clean slab, with the search for lower states, in the DFT code (80 atoms): 107 s on 16 vCPUs (AMD EPYC).", "RPBE states of a free atom in the DFT code (1 atoms): 17 s on 8 vCPUs (AMD EPYC).", "RPBE points that settle a minimum, and its search for lower states, in the DFT code, 8 runs (81 atoms): 142 to 735 s each on 16 vCPUs (AMD EPYC, Intel Xeon).", "RPBE points that settle a saddle, and its search for lower states, in the DFT code, 9 runs (81 atoms): 148 to 1,013 s each on 16 vCPUs (AMD EPYC, Intel Xeon).", "RPBE single points that steer the search in the DFT code, 5 runs (81 atoms): 67 to 164 s each on 16 vCPUs (AMD EPYC, AMD EPYC 9755, Intel Xeon 6975P-C)."]}